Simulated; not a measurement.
{"formula": "Li4FeSi2O7", "space_group": "Cc", "property": "Bader charges", "method": {"name": "r²SCAN+U (U = 2.5 eV on Fe), with Bader's analysis of the density", "program": "our DFT code", "known_error": "In our tests on over 100 crystals, our DFT code's and VASP's mean charges of an element differed by 0.01 e in the median, and by about 0.3 e at most, in perchlorates, where our DFT code's match a calculation with all the electrons."}, "notes": ["Sites are numbered by element in the order of the structure's list, and are given only where an element's atoms differ by 0.05 e or more.", "A Bader charge is not an oxidation state: in a salt it's usually smaller, and in an alloy it also counts how the atoms share the space.", "Our own script averages the atoms' charges, and gives any maximum of the density on a bond between two like atoms of a non-metal or metalloid to those atoms.", "The remaining notes are on the crystal's structure and ground state.", "In our tests on oxides, the gap in r²SCAN with a U missed measured ones by 0.5 eV on average, and was about as often too wide as too narrow.", "r²SCAN+U can choose the wrong magnetic order, or give one to a crystal that really has none."], "caution": "The crystal's structure or ground state is in some doubt; see the notes after the results.", "values": {"mean_charges_e": {"Li": 0.9, "Fe": 1.41, "Si": 3.3, "O": -1.66}, "charges_of_unlike_sites_e": {"O1": -1.63, "O2": -1.7, "O3": -1.69, "O4": -1.72, "O5": -1.63, "O6": -1.63, "O7": -1.62}, "mean_basin_volumes_Å3": {"Li": 3.0, "Fe": 11.5, "Si": 2.8, "O": 16.1}}, "structure": {"cell": {"a": 13.196, "b": 5.407, "c": 7.989, "beta": 94.69}, "sites": [["Li", "4a", 0, 0.1476, 0], ["Li", "4a", 0.0697, 0.3224, 0.3537], ["Li", "4a", 0.1993, 0.3397, 0.0701], ["Li", "4a", 0.2735, 0.187, 0.4229], ["Fe", "4a", 0.4265, 0.1624, 0.1488], ["Si", "4a", 0.1407, 0.172, 0.7089], ["Si", "4a", 0.351, 0.3324, 0.7753], ["O", "4a", 0.0534, 0.3163, 0.8069], ["O", "4a", 0.1128, 0.1141, 0.1757], ["O", "4a", 0.1668, 0.3173, 0.5422], ["O", "4a", 0.2492, 0.1859, 0.8425], ["O", "4a", 0.3207, 0.3806, 0.2376], ["O", "4a", 0.3867, 0.1916, 0.6093], ["O", "4a", 0.4412, 0.3149, 0.9252]], "relaxed_in": "r²SCAN+U (U = 2.5 eV on Fe)", "starting_structure": "a calculated one from the Materials Project"}, "ground_state": {"method": "r²SCAN+U", "program": "our DFT code", "energy_above_hull_meV_per_atom": 13, "magnetic_order": "ferromagnetic", "kind_of_order_is_decided_in_this_method": false}, "notes_on_the_results": {"notes": ["The remaining notes are on the crystal's structure and ground state.", "The magnetic order is undecided, since the lowest states are too close to rank with confidence."]}, "run_times": {"this_property": ["Our DFT code, r²SCAN+U single point with Bader charges (28 atoms, 192 k-points, spin-polarised): 2.5 min on 16 vCPUs (Intel Xeon)."]}}